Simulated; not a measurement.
{"formula": "Ni2TaAl", "space_group": "Fm-3m", "property": "relaxed structure and ground state", "method": {"name": "r²SCAN", "program": "VASP 6.6.1", "in_general": "The crystal is relaxed with density functional theory in VASP, a plane-wave PAW code, using r²SCAN, a meta-GGA functional, with spin. DFT starts from a learned potential's guess (PET-MAD or PET-OMat) where that lies near the starting structure, and from the starting structure too where the guess goes far. A few collinear magnetic orders are tried wherever a moment survives, and the relaxation keeps the starting symmetry unless such an order lowers it. All this is at 0 K, for perfectly ordered crystals, without zero-point energy, spin–orbit coupling, a Hubbard U or long-range dispersion forces. VASP gives the energies, forces and stresses, and our own optimiser moves the atoms and the cell, with the stress corrected for the finite cutoff."}, "structure": {"cell": {"a": 5.931}, "sites": [["Ni", "8c", 0.25, 0.25, 0.25], ["Ta", "4a", 0, 0, 0], ["Al", "4b", 0.5, 0.5, 0.5]], "relaxed_in": "r²SCAN", "starting_structure": "a calculated one from the Materials Project", "before_relaxation": {"space_group": "Fm-3m", "cell": {"a": 5.935}, "sites": [["Ni", "8c", 0.25, 0.25, 0.25], ["Ta", "4a", 0, 0, 0], ["Al", "4b", 0.5, 0.5, 0.5]]}}, "values": {"volume_Å3_per_atom": 13.04, "density_g_per_cm3": 10.36, "formation_energy_eV_per_atom": -0.474, "cohesive_energy_eV_per_atom": 5.66, "band_gap_eV": 0.0, "magnetic_order": "none"}, "notes_on_the_results": {"notes": ["Relaxed Ni₂TaAl: space group Fm-3m, 4 atoms in the primitive cell, 13.04 Å³ per atom, 10.36 g/cm³", "Neighbours: Ni has 4 Ta at 2.57 Å, 4 Al at 2.57 Å and 6 Ni at 2.97 Å. Ta has 8 Ni at 2.57 Å and 6 Al at 2.97 Å. Al has 8 Ni at 2.57 Å and 6 Ta at 2.97 Å.", "Formation energy: −0.474 eV per atom, from ferromagnetic fcc Ni (space group Fm-3m), bcc Ta (space group Im-3m) and fcc Al (space group Fm-3m).", "Cohesive energy: 5.66 eV per atom, from free atoms. The elements' own are Ni 4.63, Ta 7.90, Al 3.60. These all leave out spin–orbit coupling, which usually lowers a free atom's energy more than a bound one's, and so would probably lower the crystal's cohesive energy by up to about 0.15 eV per atom.", "Magnetism: no moments. No lower state came from starting with parallel spins.", "Band gap (r²SCAN): none, so it is a metal. The density of states at the Fermi level, averaged over about 0.1 eV, is 0.51 per eV per atom."]}, "run_times": {"this_calculation": ["VASP, r²SCAN single point, 4 runs (4 atoms, light settings): from 46 s (5×5×5 k-mesh, spin-polarised) to 88 s (432 k-points, spin-polarised) on 4 vCPUs (AMD EPYC), summing to 4.3 min.", "The learned potential PET-OMat, finite-difference Hessian to precondition DFT's relaxation, 2 runs (4 atoms): 8 to 9 s each on 4 vCPUs (Intel Xeon).", "VASP, r²SCAN relaxation, 2 runs (4 atoms): 86 s (13×13×13 k-mesh, 1 step) and 2.4 min (7×7×7 k-mesh, 2 steps) on 4 vCPUs (AMD EPYC).", "VASP, r²SCAN single point with band energies (4 atoms, 1,024 k-points, bands at 83 k-points): 2.4 min on 4 vCPUs (AMD EPYC).", "Together these used 43 vCPU-minutes."]}}